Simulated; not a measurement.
{"formula": "FrLaNb2O7", "space_group": "P4/mmm", "property": "refractive index and optical absorption", "method": {"name": "r²SCAN by independent particles, moved to HSE06's gap, without excitons, local fields, phonons or spin–orbit coupling", "program": "dft", "known_error": "In our tests on 54 crystals with direct gaps over 1.2 eV, it missed the refractive index measured below the gap by 3% on average, while Abbe numbers were about a quarter too high, and absorption near the edge was often only half the measured."}, "notes": ["r²SCAN misplaces the f levels of La, so the transitions from or to them are unreliable.", "The onsets share the error of HSE06's gap. In our tests on 25 oxides of early transition metals to which it gave 2 to 4 eV, HSE06 missed the measured gap, mostly an edge of absorption, by 0.4 eV on average, and was usually too wide.", "The remaining notes are on the crystal's structure and ground state.", "Nearly all the compounds of Fr from which the hull is built are copies of like elements' compounds, so a missing competing phase is likelier than usual.", "The gap in r²SCAN is typically 20 to 30% too narrow, by our tests."], "caution": "Some of these results are doubtful; see the notes after them.", "structure": {"cell": {"a": 3.912, "c": 11.456}, "sites": [["Fr", "1a", 0, 0, 0], ["La", "1b", 0, 0, 0.5], ["Nb", "2h", 0.5, 0.5, 0.303], ["O", "1d", 0.5, 0.5, 0.5], ["O", "2h", 0.5, 0.5, 0.1482], ["O", "4i", 0, 0.5, 0.3392]], "relaxed_in": "r²SCAN", "starting_structure": "a guess, made by putting other elements into another crystal's structure, with its cell estimated from like compounds, by learned potentials and a fit to DFT's volumes"}, "values": {"refractive_index_at_long_wavelengths": 2.05, "electronic_permittivity": 4.21, "refractive_index_at_589_nm": 2.1, "refractive_index_at_589_nm_by_polarisation": {"across c": 2.09, "along c": 2.13}, "birefringence_at_long_wavelengths": 0.048, "birefringence_at_589_nm": 0.043, "abbe_number": 30, "onset_of_direct_absorption_at_1_per_μm_eV": 4.27, "onset_above_band_gap_eV": 1.21, "onset_of_direct_absorption_at_10_per_μm_eV": 5.05, "direct_absorption_at_589_nm_per_μm": 0, "efficiency_of_an_ideal_solar_cell_0.5_μm_thick_by_direct_absorption_percent": 0.2}, "ground_state": {"method": "r²SCAN", "program": "dft", "energy_above_hull_meV_per_atom": 10, "magnetic_order": "none"}, "notes_on_the_results": {"notes": ["Every transition is moved up by 1.01 eV, which makes the least direct gap 3.35 eV, as in HSE06. The band gap in HSE06 is 3.06 eV, and without phonons nothing is absorbed between the two.", "The transition across r²SCAN's least direct gap, at Γ, is weak: its Kane energy 2|p|²/m is 0.04 eV, as a mean over polarisations (0.06 across c and 0.00 along c). That is summed over the 3 transitions within about 0.03 eV of the lowest. The first transition at that point whose mean Kane energy is 1 eV or more lies 0.99 eV higher.", "Direct absorption that is under 1 per μm, but can still matter in a thick piece, begins at the least direct gap of 3.35 eV.", "Some polarisation reaches 1 per μm at 4.26 eV, and at 5.43 eV all of them do, a spread of 1.17 eV. By axis, it is first reached at 4.26 eV across c and 5.43 eV along c.", "Up to 10 eV, the mean ε₂, smoothed by 0.1 eV, has a peak of 6.5 at 7.2 eV.", "Sunlight (AM1.5G) offers 1.5 mA/cm² above the band gap of 3.06 eV, of which a film 500 nm thick on a mirror, with no reflection at its front, absorbs 0.1 by direct transitions. With only the radiative loss of a perfect absorber with that gap, a film's efficiency would be 0.2%.", "Spin–orbit coupling, which is left out, narrows the least direct gap by 0.05 eV, and may move the onsets by as much."]}, "run_times": {"this_property": ["HSE06 single point with band energies (11 atoms, 50 k-points, bands at 5 k-points): 7 s on 16 vCPUs (AMD EPYC).", "r²SCAN single point with independent-particle optics, 2 runs (11 atoms, 100 k-points): 11 s (1 k-point for the optics, 39 empty bands) and 2.0 min (59 empty bands, k·p interpolation between the k-points) on 4 vCPUs (Intel Xeon).", "Together these used 11 vCPU-minutes."]}}